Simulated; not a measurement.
{"formula": "W2MoAl", "space_group": "Ama2", "property": "plasma frequency and Fermi velocity", "method": {"name": "r²SCAN", "program": "The DFT code and BoltzTraP2 26.3.1", "known_error": "In our tests on 28 metals, its plasma frequencies missed the measured ones by 13% in the median and were mostly too high, most of all in the magnets Fe and FeSn, at 1.7 and 2.6 times the measured."}, "notes": ["BoltzTraP2 interpolated the bands from 285 irreducible k-points. The sums over the Fermi surface are at 300 K, without spin–orbit coupling. The plasma frequency is Drude's, unscreened. All electrons are taken to have one mean free path λ, which isn't calculated. Correlations that make electrons heavier are left out."], "structure": {"cell": {"a": 4.984, "b": 7.004, "c": 7.004}, "sites": [["W", "4a", 0, 0, 0], ["W", "4b", 0.25, 0.1242, 0.373], ["Mo", "4b", 0.25, 0.3746, 0.1228], ["Al", "4b", 0.25, 0.2484, 0.7487]], "relaxed_in": "r²SCAN", "starting_structure": "a calculated one from the Open Quantum Materials Database"}, "values": {"plasma_frequency_eV": 4.43, "rms_fermi_velocity_1e5_m_per_s": 5.13, "resistivity_times_mean_free_path_1e-16_ohm_m2": 13.4, "lowest_plasma_frequency_eV": 4.2, "highest_plasma_frequency_eV": 4.54, "resistivity_times_mean_free_path_along_best_axis_1e-16_ohm_m2": 12.8, "resistivity_times_mean_free_path_along_worst_axis_1e-16_ohm_m2": 14.5}, "ground_state": {"method": "r²SCAN", "program": "dft", "energy_above_hull_meV_per_atom": 17, "magnetic_order": "none"}, "notes_on_the_results": {"notes": ["The plasma frequency is 4.54 eV along b, 4.53 along c and 4.20 along a, with a root mean square of 4.43. On their own k-mesh, these sums have 0.44 states per eV and atom at the Fermi level.", "The resistivity times λ is 12.8 × 10⁻¹⁶ Ω m² along b, 12.9 along c and 14.5 along a, with a harmonic mean of 13.4."]}, "run_times": {"this_property": ["r²SCAN single point with band energies (8 atoms, 360 k-points, bands at 111 k-points): 24 s on 4 vCPUs (AMD EPYC).", "r²SCAN single point with band energies, 2 runs (8 atoms, 360 k-points): 12 s (bands at 285 k-points) and 15 s (bands at 320 k-points) on 16 vCPUs (AMD EPYC).", "BoltzTraP2, band interpolation and Boltzmann transport, 2 runs (8 atoms, 5 bands): 3 s (111 irreducible k-points) and 3 s (285 irreducible k-points) on 4 vCPUs (AMD EPYC).", "Together these used 9.2 vCPU-minutes."]}}